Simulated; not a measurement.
{"material": "amorphous Sc₀.₉Zr₀.₁O₁.₅₅ on 4H-SiC", "family": "amorphous insulators on GaN and silicon carbide", "design": {"channel": "4H-SiC", "host": "Sc", "guest": "Zr", "share": 0.1, "nitrogen": 0}, "what": "one periodic stack of amorphous Sc₀.₉Zr₀.₁O₁.₅₅ and 4H-SiC(0001), with two interfaces", "formula": "Sc36Zr4C120H24O74Si120", "method": "Quenched from the melt with the learned potential PET-MAD, and partly relaxed in r²SCAN with the channel's inner planes held. The barriers use this stack's line-up, HSE06 edges for the channel, and dielectric-dependent PBE0 edges for the vibrating glass. The channel is two mirrored halves, whose backs are capped with hydrogen and face each other across a gap.", "check_against_measurements": {"summary": "Barriers for holes were compared with 18 photoemission values from three groups, mostly of simple oxides on GaN. A change of insulator within one group's values was 0.63 eV off, against 1.03 eV for predicting no change, but among the metal oxides alone it was hardly better than predicting no change. Barriers for electrons failed the same check (1.6 eV off, no better than no change), and oxynitrides, the interface's own dipole and the other properties are unchecked.", "properties": {"barrier for holes": {"bar": "missed, with an error in a change of 0.63 eV, where 0.5 was allowed and predicting no change gives 1.03", "least_change_taken_as_resolved": "0.65 eV"}}, "failed": {"barrier for electrons": "an error in a change of 1.63 eV, against a bar of 0.50 and 1.60 for predicting no change"}}, "known_limit": "Against 12 measured cases on GaN and SiC, ten of this method's conduction edges were within about 0.8 eV, as often high as low. MgO's was about 3 eV too low, and that of an oxide of Al and Ti 1.5 eV too high. So a change in the barrier for electrons between insulators was no better than predicting none.", "caveats": ["By our own rule, a cell is partly crystallised if its cations' strongest Bragg peak is over half a perfect crystal's. Glassy ones have 0.15 to 0.4 of it, and some lie between.", "The hybrid's gaps of these glasses can miss those of real films by about 2 eV either way. Silica's is 9.9 eV against a measured 8.9 (Afanas'ev and Stesmans, 2000), and MgO's barriers on GaN are 2.3 eV for holes and 0.1 for electrons, against a measured 1.2 and 2.8 (Supardan and colleagues, 2019)."], "quench_ps": 13.8, "partly_crystallised": false, "strongest_bragg_peak_of_the_cations": 0.452, "barriers_ev": {"electrons": 0.68, "holes": 2.007}, "r2scan_gap_at_one_k_point_ev": 1.463, "largest_force_left_ev_angstrom": 0.1, "structure_from_learned_potential": {"lattice_angstrom": [[9.228, 5.328, 0.0], [-9.228, 5.328, 0.0], [0.0, 0.0, 46.404]], "sites_fractional": [["Si", 0.9979, 0.5052, 0.5901], ["Si", 0.1664, 0.8347, 0.5903], ["Si", 0.0027, 0.0045, 0.5913], ["Si", 0.1655, 0.3377, 0.5899], ["Si", 0.3393, 0.6726, 0.5895], ["Si", 0.3329, 0.1687, 0.5916], ["Si", 0.4958, 0.4982, 0.5917], ["Si", 0.6747, 0.8406, 0.5907], ["Si", 0.4998, 0.0024, 0.5926], ["Si", 0.6665, 0.3345, 0.5918], ["Si", 0.83, 0.6661, 0.5917], ["Si", 0.8326, 0.17, 0.5922], ["C", 0.169, 0.6694, 0.5768], ["C", 0.3341, 0.0022, 0.5779], ["C", 0.1687, 0.1709, 0.5773], ["C", 0.3337, 0.5029, 0.5767], ["C", 0.505, 0.8396, 0.5776], ["C", 0.4997, 0.3338, 0.5777], ["C", 0.6645, 0.6674, 0.5781], ["C", 0.8376, 0.0067, 0.577], ["C", 0.6655, 0.1674, 0.5782], ["C", 0.8308, 0.5012, 0.577], ["C", 0.9985, 0.834, 0.5778], ["C", 0.9976, 0.3363, 0.5775], ["Si", 0.167, 0.667, 0.5362], ["Si", 0.3338, 0.0007, 0.5367], ["Si", 0.1672, 0.1673, 0.5365], ["Si", 0.3336, 0.5004, 0.5362], ["Si", 0.5012, 0.835, 0.5366], ["Si", 0.4999, 0.3333, 0.5368], ["Si", 0.6661, 0.6665, 0.5369], ["Si", 0.8342, 0.0015, 0.5365], ["Si", 0.6662, 0.1665, 0.537], ["Si", 0.8325, 0.5, 0.5365], ["Si", 0.9993, 0.8332, 0.5368], ["Si", 0.999, 0.3334, 0.5366], ["C", 0.1667, 0.5, 0.5228], ["C", 0.3333, 0.8333, 0.5228], ["C", 0.1667, 1.0, 0.5228], ["C", 0.3333, 0.3333, 0.5228], ["C", 0.5, 0.6667, 0.5228], ["C", 0.5, 0.1667, 0.5228], ["C", 0.6667, 0.5, 0.5228], ["C", 0.8333, 0.8333, 0.5228], ["C", 0.6667, 1.0, 0.5228], ["C", 0.8333, 0.3333, 0.5228], ["C", 0.0, 0.6667, 0.5228], ["C", 0.0, 0.1667, 0.5228], ["Si", 0.1667, 0.5, 0.482], ["Si", 0.3333, 0.8333, 0.482], ["Si", 0.1667, 1.0, 0.482], ["Si", 0.3333, 0.3333, 0.482], ["Si", 0.5, 0.6667, 0.482], ["Si", 0.5, 0.1667, 0.482], ["Si", 0.6667, 0.5, 0.482], ["Si", 0.8333, 0.8333, 0.482], ["Si", 0.6667, 1.0, 0.482], ["Si", 0.8333, 0.3333, 0.482], ["Si", 0.0, 0.6667, 0.482], ["Si", 0.0, 0.1667, 0.482], ["C", 0.1667, 0.6667, 0.4684], ["C", 0.3333, 0.0, 0.4684], ["C", 0.1667, 0.1667, 0.4684], ["C", 0.3333, 0.5, 0.4684], ["C", 0.5, 0.8333, 0.4684], ["C", 0.5, 0.3333, 0.4684], ["C", 0.6667, 0.6667, 0.4684], ["C", 0.8333, 0.0, 0.4684], ["C", 0.6667, 0.1667, 0.4684], ["C", 0.8333, 0.5, 0.4684], ["C", 0.0, 0.8333, 0.4684], ["C", 0.0, 0.3333, 0.4684], ["Si", 0.1667, 0.6667, 0.4278], ["Si", 0.3333, 0.0, 0.4278], ["Si", 0.1667, 0.1667, 0.4278], ["Si", 0.3333, 0.5, 0.4278], ["Si", 0.5, 0.8333, 0.4278], ["Si", 0.5, 0.3333, 0.4278], ["Si", 0.6667, 0.6667, 0.4278], ["Si", 0.8333, 0.0, 0.4278], ["Si", 0.6667, 0.1667, 0.4278], ["Si", 0.8333, 0.5, 0.4278], ["Si", 0.0, 0.8333, 0.4278], ["Si", 0.0, 0.3333, 0.4278], ["C", 1.0, 0.5, 0.4143], ["C", 0.1667, 0.8333, 0.4143], ["C", 0.0, 0.0, 0.4143], ["C", 0.1667, 0.3333, 0.4143], ["C", 0.3333, 0.6667, 0.4143], ["C", 0.3333, 0.1667, 0.4143], ["C", 0.5, 0.5, 0.4143], ["C", 0.6667, 0.8333, 0.4143], ["C", 0.5, 1.0, 0.4143], ["C", 0.6667, 0.3333, 0.4143], ["C", 0.8333, 0.6667, 0.4143], ["C", 0.8333, 0.1667, 0.4143], ["Si", 1.0, 0.5, 0.3735], ["Si", 0.1667, 0.8333, 0.3735], ["Si", 0.0, 0.0, 0.3735], ["Si", 0.1667, 0.3333, 0.3735], ["Si", 0.3333, 0.6667, 0.3735], ["Si", 0.3333, 0.1667, 0.3735], ["Si", 0.5, 0.5, 0.3735], ["Si", 0.6667, 0.8333, 0.3735], ["Si", 0.5, 1.0, 0.3735], ["Si", 0.6667, 0.3333, 0.3735], ["Si", 0.8333, 0.6667, 0.3735], ["Si", 0.8333, 0.1667, 0.3735], ["C", 0.1667, 0.6667, 0.3599], ["C", 0.3333, 0.0, 0.3599], ["C", 0.1667, 0.1667, 0.3599], ["C", 0.3333, 0.5, 0.3599], ["C", 0.5, 0.8333, 0.3599], ["C", 0.5, 0.3333, 0.3599], ["C", 0.6667, 0.6667, 0.3599], ["C", 0.8333, 0.0, 0.3599], ["C", 0.6667, 0.1667, 0.3599], ["C", 0.8333, 0.5, 0.3599], ["C", 0.0, 0.8333, 0.3599], ["C", 0.0, 0.3333, 0.3599], ["H", 0.1667, 0.6667, 0.3369], ["H", 0.3333, 0.0, 0.3369], ["H", 0.1667, 0.1667, 0.3369], ["H", 0.3333, 0.5, 0.3369], ["H", 0.5, 0.8333, 0.3369], ["H", 0.5, 0.3333, 0.3369], ["H", 0.6667, 0.6667, 0.3369], ["H", 0.8333, 0.0, 0.3369], ["H", 0.6667, 0.1667, 0.3369], ["H", 0.8333, 0.5, 0.3369], ["H", 0.0, 0.8333, 0.3369], ["H", 0.0, 0.3333, 0.3369], ["Si", 0.9958, 0.4976, 0.9996], ["Si", 0.1662, 0.8303, 0.0014], ["Si", 0.0017, 0.0003, 0.9998], ["Si", 0.1625, 0.3329, 0.0006], ["Si", 0.3288, 0.662, 0.0002], ["Si", 0.3338, 0.1695, 0.9985], ["Si", 0.4947, 0.5002, 0.0015], ["Si", 0.6677, 0.8322, 0.9999], ["Si", 0.4998, 0.0012, 0.0067], ["Si", 0.6638, 0.3463, 0.9962], ["Si", 0.8388, 0.6712, 0.9999], ["Si", 0.8365, 0.1627, 0.9962], ["C", 0.165, 0.6643, 0.0143], ["C", 0.3327, 0.0012, 0.0135], ["C", 0.1669, 0.167, 0.0133], ["C", 0.3296, 0.4992, 0.0147], ["C", 0.4986, 0.8323, 0.0132], ["C", 0.4979, 0.334, 0.0134], ["C", 0.6674, 0.6661, 0.0134], ["C", 0.8333, 0.999, 0.0131], ["C", 0.6682, 0.1718, 0.009], ["C", 0.8314, 0.5011, 0.0131], ["C", 0.0023, 0.8356, 0.0141], ["C", 0.9945, 0.3299, 0.0132], ["Si", 0.1658, 0.6654, 0.0544], ["Si", 0.3327, 0.0004, 0.0549], ["Si", 0.1668, 0.167, 0.054], ["Si", 0.3321, 0.4994, 0.0547], ["Si", 0.4996, 0.8325, 0.0548], ["Si", 0.4998, 0.3337, 0.0539], ["Si", 0.6675, 0.6665, 0.0541], ["Si", 0.8341, 0.0003, 0.0538], ["Si", 0.6683, 0.1691, 0.0536], ["Si", 0.8325, 0.5001, 0.0537], ["Si", 0.9998, 0.8334, 0.0545], ["Si", 0.9988, 0.3322, 0.0537], ["C", 0.1667, 0.5, 0.0677], ["C", 0.3333, 0.8333, 0.0677], ["C", 0.1667, 1.0, 0.0677], ["C", 0.3333, 0.3333, 0.0677], ["C", 0.5, 0.6667, 0.0677], ["C", 0.5, 0.1667, 0.0677], ["C", 0.6667, 0.5, 0.0677], ["C", 0.8333, 0.8333, 0.0677], ["C", 0.6667, 1.0, 0.0677], ["C", 0.8333, 0.3333, 0.0677], ["C", 0.0, 0.6667, 0.0677], ["C", 0.0, 0.1667, 0.0677], ["Si", 0.1667, 0.5, 0.1085], ["Si", 0.3333, 0.8333, 0.1085], ["Si", 0.1667, 1.0, 0.1085], ["Si", 0.3333, 0.3333, 0.1085], ["Si", 0.5, 0.6667, 0.1085], ["Si", 0.5, 0.1667, 0.1085], ["Si", 0.6667, 0.5, 0.1085], ["Si", 0.8333, 0.8333, 0.1085], ["Si", 0.6667, 1.0, 0.1085], ["Si", 0.8333, 0.3333, 0.1085], ["Si", 0.0, 0.6667, 0.1085], ["Si", 0.0, 0.1667, 0.1085], ["C", 0.1667, 0.6667, 0.1221], ["C", 0.3333, 0.0, 0.1221], ["C", 0.1667, 0.1667, 0.1221], ["C", 0.3333, 0.5, 0.1221], ["C", 0.5, 0.8333, 0.1221], ["C", 0.5, 0.3333, 0.1221], ["C", 0.6667, 0.6667, 0.1221], ["C", 0.8333, 0.0, 0.1221], ["C", 0.6667, 0.1667, 0.1221], ["C", 0.8333, 0.5, 0.1221], ["C", 0.0, 0.8333, 0.1221], ["C", 0.0, 0.3333, 0.1221], ["Si", 0.1667, 0.6667, 0.1628], ["Si", 0.3333, 0.0, 0.1628], ["Si", 0.1667, 0.1667, 0.1628], ["Si", 0.3333, 0.5, 0.1628], ["Si", 0.5, 0.8333, 0.1628], ["Si", 0.5, 0.3333, 0.1628], ["Si", 0.6667, 0.6667, 0.1628], ["Si", 0.8333, 0.0, 0.1628], ["Si", 0.6667, 0.1667, 0.1628], ["Si", 0.8333, 0.5, 0.1628], ["Si", 0.0, 0.8333, 0.1628], ["Si", 0.0, 0.3333, 0.1628], ["C", 1.0, 0.5, 0.1762], ["C", 0.1667, 0.8333, 0.1762], ["C", 0.0, 0.0, 0.1762], ["C", 0.1667, 0.3333, 0.1762], ["C", 0.3333, 0.6667, 0.1762], ["C", 0.3333, 0.1667, 0.1762], ["C", 0.5, 0.5, 0.1762], ["C", 0.6667, 0.8333, 0.1762], ["C", 0.5, 1.0, 0.1762], ["C", 0.6667, 0.3333, 0.1762], ["C", 0.8333, 0.6667, 0.1762], ["C", 0.8333, 0.1667, 0.1762], ["Si", 1.0, 0.5, 0.217], ["Si", 0.1667, 0.8333, 0.217], ["Si", 0.0, 0.0, 0.217], ["Si", 0.1667, 0.3333, 0.217], ["Si", 0.3333, 0.6667, 0.217], ["Si", 0.3333, 0.1667, 0.217], ["Si", 0.5, 0.5, 0.217], ["Si", 0.6667, 0.8333, 0.217], ["Si", 0.5, 1.0, 0.217], ["Si", 0.6667, 0.3333, 0.217], ["Si", 0.8333, 0.6667, 0.217], ["Si", 0.8333, 0.1667, 0.217], ["C", 0.1667, 0.6667, 0.2306], ["C", 0.3333, 0.0, 0.2306], ["C", 0.1667, 0.1667, 0.2306], ["C", 0.3333, 0.5, 0.2306], ["C", 0.5, 0.8333, 0.2306], ["C", 0.5, 0.3333, 0.2306], ["C", 0.6667, 0.6667, 0.2306], ["C", 0.8333, 0.0, 0.2306], ["C", 0.6667, 0.1667, 0.2306], ["C", 0.8333, 0.5, 0.2306], ["C", 0.0, 0.8333, 0.2306], ["C", 0.0, 0.3333, 0.2306], ["H", 0.1667, 0.6667, 0.2537], ["H", 0.3333, 0.0, 0.2537], ["H", 0.1667, 0.1667, 0.2537], ["H", 0.3333, 0.5, 0.2537], ["H", 0.5, 0.8333, 0.2537], ["H", 0.5, 0.3333, 0.2537], ["H", 0.6667, 0.6667, 0.2537], ["H", 0.8333, 0.0, 0.2537], ["H", 0.6667, 0.1667, 0.2537], ["H", 0.8333, 0.5, 0.2537], ["H", 0.0, 0.8333, 0.2537], ["H", 0.0, 0.3333, 0.2537], ["O", 0.8256, 0.171, 0.6281], ["O", 0.4476, 0.4975, 0.7455], ["O", 0.2571, 0.1254, 0.6822], ["O", 0.1665, 0.3527, 0.6251], ["O", 0.4951, 0.7872, 0.9025], ["O", 0.2124, 0.5486, 0.9121], ["Sc", 0.9939, 0.6843, 0.6548], ["Sc", 0.0183, 0.1493, 0.9351], ["O", 0.4401, 0.4027, 0.6855], ["Sc", 0.4192, 0.5728, 0.7022], ["O", 0.6387, 0.3485, 0.6803], ["O", 0.853, 0.6886, 0.9643], ["Sc", 0.8707, 0.8917, 0.882], ["O", 0.4819, 0.0771, 0.6866], ["O", 0.3232, 0.651, 0.9652], ["O", 0.6186, 0.324, 0.7391], ["O", 0.7015, 0.0666, 0.7482], ["Sc", 0.6733, 0.9064, 0.9275], ["O", 0.5782, 0.7705, 0.728], ["Sc", 0.7572, 0.7544, 0.7078], ["Zr", 0.6858, 0.1993, 0.6602], ["O", 0.2487, 0.5689, 0.7283], ["O", 0.4807, 0.4788, 0.6267], ["Sc", 0.62, 0.4938, 0.7692], ["Zr", 0.8963, 0.1076, 0.7671], ["Sc", 0.2083, 0.9681, 0.8764], ["O", 0.8482, 0.0409, 0.9055], ["Zr", 0.0755, 0.0687, 0.7099], ["O", 0.6938, 0.8596, 0.6256], ["O", 0.7358, 0.7482, 0.913], ["Sc", 0.0516, 0.3826, 0.7036], ["O", 0.1557, 0.3323, 0.9656], ["O", 0.3932, 0.7735, 0.6863], ["O", 0.1583, 0.8441, 0.6798], ["O", 0.7758, 0.6175, 0.7378], ["O", 0.912, 0.9168, 0.686], ["O", 0.3801, 0.8634, 0.743], ["O", 0.1117, 0.8209, 0.7371], ["O", 0.0107, 0.9979, 0.9642], ["Sc", 0.0332, 0.8441, 0.9385], ["Sc", 0.3096, 0.467, 0.9367], ["Sc", 0.2028, 0.7266, 0.7105], ["O", 0.1676, 0.8343, 0.6258], ["O", 0.6579, 0.3836, 0.9622], ["O", 0.4926, 0.0001, 0.6293], ["Sc", 0.083, 0.0556, 0.8175], ["O", 0.0563, 0.9718, 0.9057], ["Sc", 0.4098, 0.6868, 0.7577], ["O", 0.8251, 0.6232, 0.683], ["O", 0.4095, 0.3884, 0.799], ["O", 0.4996, 0.47, 0.9116], ["O", 0.8583, 0.9931, 0.8047], ["O", 0.6676, 0.3316, 0.6272], ["Sc", 0.0304, 0.4792, 0.7731], ["Sc", 0.3592, 0.5329, 0.8167], ["O", 0.8452, 0.1435, 0.9616], ["Sc", 0.3858, 0.2367, 0.9234], ["Sc", 0.2663, 0.2949, 0.6568], ["O", 0.0718, 0.5708, 0.6796], ["Sc", 0.5306, 0.8122, 0.6531], ["O", 0.2773, 0.1535, 0.74], ["O", 0.9963, 0.505, 0.9651], ["O", 0.6938, 0.7615, 0.8556], ["O", 0.0029, 0.5232, 0.6254], ["O", 0.3641, 0.5895, 0.8582], ["O", 0.5049, 0.7145, 0.7983], ["Sc", 0.8768, 0.0307, 0.6538], ["O", 0.1069, 0.2043, 0.7899], ["Sc", 0.2785, 0.9753, 0.7596], ["O", 0.3797, 0.0951, 0.8979], ["Sc", 0.4565, 0.2471, 0.7061], ["O", 0.6461, 0.3597, 0.7979], ["O", 0.9201, 0.9405, 0.7435], ["O", 0.325, 0.1612, 0.6275], ["Zr", 0.3089, 0.9955, 0.6559], ["O", 0.1175, 0.9202, 0.7927], ["O", 0.3413, 0.1649, 0.964], ["Sc", 0.1749, 0.5317, 0.646], ["O", 0.0638, 0.2382, 0.7353], ["O", 0.8738, 0.2783, 0.7827], ["O", 0.9693, 0.4789, 0.7335], ["O", 0.2384, 0.4536, 0.6776], ["O", 0.218, 0.2685, 0.9183], ["Sc", 0.1576, 0.648, 0.9422], ["O", 0.8222, 0.6529, 0.627], ["Sc", 0.8007, 0.46, 0.7103], ["Sc", 0.6383, 0.5145, 0.656], ["O", 0.2303, 0.5109, 0.7846], ["O", 0.6007, 0.6817, 0.6754], ["O", 0.8437, 0.2972, 0.6887], ["O", 0.1398, 0.7693, 0.9107], ["O", 0.9992, 0.8832, 0.8486], ["Sc", 0.559, 0.9434, 0.7144], ["O", 0.4837, 0.5064, 0.9663], ["O", 0.0082, 0.6314, 0.7916], ["O", 0.4482, 0.0907, 0.7869], ["O", 0.7653, 0.6766, 0.7924], ["O", 0.6558, 0.8242, 0.9654], ["Sc", 0.7062, 0.7942, 0.8134], ["O", 0.0075, 0.0146, 0.6261], ["O", 0.2685, 0.1237, 0.8406], ["O", 0.3518, 0.6817, 0.6252], ["O", 0.1699, 0.8273, 0.9665], ["Sc", 0.5431, 0.6439, 0.884], ["Sc", 0.4475, 0.233, 0.8143], ["Sc", 0.0695, 0.7662, 0.824], ["O", 0.2193, 0.799, 0.8528], ["Sc", 0.6592, 0.2163, 0.7705], ["O", 0.6806, 0.9991, 0.6753], ["Sc", 0.9416, 0.7638, 0.7631], ["Sc", 0.2923, 0.7053, 0.8824], ["O", 0.0479, 0.1912, 0.6794], ["Sc", 0.2577, 0.3288, 0.7611], ["Sc", 0.6601, 0.5611, 0.9424]]}, "structure_after_r2scan": {"lattice_angstrom": [[9.228, 5.328, 0.0], [-9.228, 5.328, 0.0], [0.0, 0.0, 46.404]], "sites_fractional": [["Si", 0.0014, 0.5032, 0.5909], ["Si", 0.1639, 0.8326, 0.5892], ["Si", 0.0031, 0.0039, 0.591], ["Si", 0.1673, 0.337, 0.5905], ["Si", 0.3367, 0.6688, 0.5895], ["Si", 0.3331, 0.1669, 0.5912], ["Si", 0.499, 0.4999, 0.5906], ["Si", 0.674, 0.8358, 0.5898], ["Si", 0.4988, 0.9999, 0.5913], ["Si", 0.6674, 0.332, 0.5911], ["Si", 0.8308, 0.6639, 0.5911], ["Si", 0.8314, 0.1648, 0.5918], ["C", 0.1684, 0.6677, 0.5767], ["C", 0.3331, 0.0002, 0.5773], ["C", 0.1691, 0.1702, 0.5774], ["C", 0.3337, 0.5013, 0.5766], ["C", 0.5039, 0.8361, 0.5776], ["C", 0.5005, 0.3326, 0.5776], ["C", 0.6667, 0.666, 0.5769], ["C", 0.837, 0.0034, 0.5768], ["C", 0.6659, 0.1651, 0.5777], ["C", 0.8337, 0.4992, 0.5773], ["C", 0.9975, 0.8334, 0.5773], ["C", 0.9981, 0.3336, 0.5782], ["Si", 0.1668, 0.6665, 0.5362], ["Si", 0.3336, 0.0003, 0.5365], ["Si", 0.1672, 0.1674, 0.5366], ["Si", 0.3334, 0.5, 0.5362], ["Si", 0.5008, 0.8341, 0.5365], ["Si", 0.4999, 0.3329, 0.5367], ["Si", 0.6668, 0.6663, 0.5364], ["Si", 0.8342, 0.0009, 0.5364], ["Si", 0.6664, 0.1661, 0.5367], ["Si", 0.8333, 0.4997, 0.5366], ["Si", 0.9988, 0.8331, 0.5366], ["Si", 0.9991, 0.3331, 0.5369], ["C", 0.1667, 0.5, 0.5228], ["C", 0.3333, 0.8333, 0.5228], ["C", 0.1667, 1.0, 0.5228], ["C", 0.3333, 0.3333, 0.5228], ["C", 0.5, 0.6667, 0.5228], ["C", 0.5, 0.1667, 0.5228], ["C", 0.6667, 0.5, 0.5228], ["C", 0.8333, 0.8333, 0.5228], ["C", 0.6667, 1.0, 0.5228], ["C", 0.8333, 0.3333, 0.5228], ["C", 0.0, 0.6667, 0.5228], ["C", 0.0, 0.1667, 0.5228], ["Si", 0.1667, 0.5, 0.482], ["Si", 0.3333, 0.8333, 0.482], ["Si", 0.1667, 1.0, 0.482], ["Si", 0.3333, 0.3333, 0.482], ["Si", 0.5, 0.6667, 0.482], ["Si", 0.5, 0.1667, 0.482], ["Si", 0.6667, 0.5, 0.482], ["Si", 0.8333, 0.8333, 0.482], ["Si", 0.6667, 1.0, 0.482], ["Si", 0.8333, 0.3333, 0.482], ["Si", 0.0, 0.6667, 0.482], ["Si", 0.0, 0.1667, 0.482], ["C", 0.1667, 0.6667, 0.4684], ["C", 0.3333, 0.0, 0.4684], ["C", 0.1667, 0.1667, 0.4684], ["C", 0.3333, 0.5, 0.4684], ["C", 0.5, 0.8333, 0.4684], ["C", 0.5, 0.3333, 0.4684], ["C", 0.6667, 0.6667, 0.4684], ["C", 0.8333, 0.0, 0.4684], ["C", 0.6667, 0.1667, 0.4684], ["C", 0.8333, 0.5, 0.4684], ["C", 0.0, 0.8333, 0.4684], ["C", 0.0, 0.3333, 0.4684], ["Si", 0.1667, 0.6667, 0.4278], ["Si", 0.3333, 0.0, 0.4278], ["Si", 0.1667, 0.1667, 0.4278], ["Si", 0.3333, 0.5, 0.4278], ["Si", 0.5, 0.8333, 0.4278], ["Si", 0.5, 0.3333, 0.4278], ["Si", 0.6667, 0.6667, 0.4278], ["Si", 0.8333, 0.0, 0.4278], ["Si", 0.6667, 0.1667, 0.4278], ["Si", 0.8333, 0.5, 0.4278], ["Si", 0.0, 0.8333, 0.4278], ["Si", 0.0, 0.3333, 0.4278], ["C", 1.0, 0.5, 0.4143], ["C", 0.1667, 0.8333, 0.4143], ["C", 0.0, 0.0, 0.4143], ["C", 0.1667, 0.3333, 0.4143], ["C", 0.3333, 0.6667, 0.4143], ["C", 0.3333, 0.1667, 0.4143], ["C", 0.5, 0.5, 0.4143], ["C", 0.6667, 0.8333, 0.4143], ["C", 0.5, 1.0, 0.4143], ["C", 0.6667, 0.3333, 0.4143], ["C", 0.8333, 0.6667, 0.4143], ["C", 0.8333, 0.1667, 0.4143], ["Si", 1.0, 0.5, 0.3735], ["Si", 0.1667, 0.8333, 0.3735], ["Si", 0.0, 0.0, 0.3735], ["Si", 0.1667, 0.3333, 0.3735], ["Si", 0.3333, 0.6667, 0.3735], ["Si", 0.3333, 0.1667, 0.3735], ["Si", 0.5, 0.5, 0.3735], ["Si", 0.6667, 0.8333, 0.3735], ["Si", 0.5, 1.0, 0.3735], ["Si", 0.6667, 0.3333, 0.3735], ["Si", 0.8333, 0.6667, 0.3735], ["Si", 0.8333, 0.1667, 0.3735], ["C", 0.1667, 0.6667, 0.3599], ["C", 0.3333, 0.0, 0.3599], ["C", 0.1667, 0.1667, 0.3599], ["C", 0.3333, 0.5, 0.3599], ["C", 0.5, 0.8333, 0.3599], ["C", 0.5, 0.3333, 0.3599], ["C", 0.6667, 0.6667, 0.3599], ["C", 0.8333, 0.0, 0.3599], ["C", 0.6667, 0.1667, 0.3599], ["C", 0.8333, 0.5, 0.3599], ["C", 0.0, 0.8333, 0.3599], ["C", 0.0, 0.3333, 0.3599], ["H", 0.1667, 0.6667, 0.3369], ["H", 0.3333, 0.0, 0.3369], ["H", 0.1667, 0.1667, 0.3369], ["H", 0.3333, 0.5, 0.3369], ["H", 0.5, 0.8333, 0.3369], ["H", 0.5, 0.3333, 0.3369], ["H", 0.6667, 0.6667, 0.3369], ["H", 0.8333, 0.0, 0.3369], ["H", 0.6667, 0.1667, 0.3369], ["H", 0.8333, 0.5, 0.3369], ["H", 0.0, 0.8333, 0.3369], ["H", 0.0, 0.3333, 0.3369], ["Si", 0.9962, 0.4966, 0.9997], ["Si", 0.1649, 0.8285, 0.0004], ["Si", 0.0002, 0.9985, 0.9998], ["Si", 0.163, 0.3315, 0.0005], ["Si", 0.3289, 0.661, 0.9994], ["Si", 0.3336, 0.1686, 0.9979], ["Si", 0.497, 0.4999, 0.0006], ["Si", 0.6675, 0.833, 0.9999], ["Si", 0.4995, 0.9995, 0.0065], ["Si", 0.665, 0.3385, 0.9978], ["Si", 0.8339, 0.6664, 0.0006], ["Si", 0.8388, 0.1641, 0.9969], ["C", 0.1655, 0.664, 0.0138], ["C", 0.332, 0.9997, 0.0128], ["C", 0.1664, 0.1653, 0.0131], ["C", 0.3312, 0.4984, 0.0139], ["C", 0.4978, 0.8308, 0.0131], ["C", 0.4983, 0.3328, 0.0131], ["C", 0.6659, 0.6661, 0.0136], ["C", 0.8335, 0.9986, 0.0132], ["C", 0.669, 0.1685, 0.0105], ["C", 0.8315, 0.4988, 0.0135], ["C", 0.0007, 0.833, 0.0136], ["C", 0.9969, 0.331, 0.0135], ["Si", 0.166, 0.6654, 0.0541], ["Si", 0.3325, 0.0, 0.0546], ["Si", 0.1668, 0.1667, 0.0538], ["Si", 0.3324, 0.4993, 0.0543], ["Si", 0.4992, 0.8321, 0.0547], ["Si", 0.4996, 0.3336, 0.0537], ["Si", 0.667, 0.6665, 0.0541], ["Si", 0.8342, 0.0001, 0.0538], ["Si", 0.6681, 0.1679, 0.0539], ["Si", 0.8327, 0.4998, 0.0539], ["Si", 0.9997, 0.8329, 0.0542], ["Si", 0.9993, 0.3325, 0.0538], ["C", 0.1667, 0.5, 0.0677], ["C", 0.3333, 0.8333, 0.0677], ["C", 0.1667, 1.0, 0.0677], ["C", 0.3333, 0.3333, 0.0677], ["C", 0.5, 0.6667, 0.0677], ["C", 0.5, 0.1667, 0.0677], ["C", 0.6667, 0.5, 0.0677], ["C", 0.8333, 0.8333, 0.0677], ["C", 0.6667, 1.0, 0.0677], ["C", 0.8333, 0.3333, 0.0677], ["C", 0.0, 0.6667, 0.0677], ["C", 0.0, 0.1667, 0.0677], ["Si", 0.1667, 0.5, 0.1085], ["Si", 0.3333, 0.8333, 0.1085], ["Si", 0.1667, 1.0, 0.1085], ["Si", 0.3333, 0.3333, 0.1085], ["Si", 0.5, 0.6667, 0.1085], ["Si", 0.5, 0.1667, 0.1085], ["Si", 0.6667, 0.5, 0.1085], ["Si", 0.8333, 0.8333, 0.1085], ["Si", 0.6667, 1.0, 0.1085], ["Si", 0.8333, 0.3333, 0.1085], ["Si", 0.0, 0.6667, 0.1085], ["Si", 0.0, 0.1667, 0.1085], ["C", 0.1667, 0.6667, 0.1221], ["C", 0.3333, 0.0, 0.1221], ["C", 0.1667, 0.1667, 0.1221], ["C", 0.3333, 0.5, 0.1221], ["C", 0.5, 0.8333, 0.1221], ["C", 0.5, 0.3333, 0.1221], ["C", 0.6667, 0.6667, 0.1221], ["C", 0.8333, 0.0, 0.1221], ["C", 0.6667, 0.1667, 0.1221], ["C", 0.8333, 0.5, 0.1221], ["C", 0.0, 0.8333, 0.1221], ["C", 0.0, 0.3333, 0.1221], ["Si", 0.1667, 0.6667, 0.1628], ["Si", 0.3333, 0.0, 0.1628], ["Si", 0.1667, 0.1667, 0.1628], ["Si", 0.3333, 0.5, 0.1628], ["Si", 0.5, 0.8333, 0.1628], ["Si", 0.5, 0.3333, 0.1628], ["Si", 0.6667, 0.6667, 0.1628], ["Si", 0.8333, 0.0, 0.1628], ["Si", 0.6667, 0.1667, 0.1628], ["Si", 0.8333, 0.5, 0.1628], ["Si", 0.0, 0.8333, 0.1628], ["Si", 0.0, 0.3333, 0.1628], ["C", 1.0, 0.5, 0.1762], ["C", 0.1667, 0.8333, 0.1762], ["C", 0.0, 0.0, 0.1762], ["C", 0.1667, 0.3333, 0.1762], ["C", 0.3333, 0.6667, 0.1762], ["C", 0.3333, 0.1667, 0.1762], ["C", 0.5, 0.5, 0.1762], ["C", 0.6667, 0.8333, 0.1762], ["C", 0.5, 1.0, 0.1762], ["C", 0.6667, 0.3333, 0.1762], ["C", 0.8333, 0.6667, 0.1762], ["C", 0.8333, 0.1667, 0.1762], ["Si", 1.0, 0.5, 0.217], ["Si", 0.1667, 0.8333, 0.217], ["Si", 0.0, 0.0, 0.217], ["Si", 0.1667, 0.3333, 0.217], ["Si", 0.3333, 0.6667, 0.217], ["Si", 0.3333, 0.1667, 0.217], ["Si", 0.5, 0.5, 0.217], ["Si", 0.6667, 0.8333, 0.217], ["Si", 0.5, 1.0, 0.217], ["Si", 0.6667, 0.3333, 0.217], ["Si", 0.8333, 0.6667, 0.217], ["Si", 0.8333, 0.1667, 0.217], ["C", 0.1667, 0.6667, 0.2306], ["C", 0.3333, 0.0, 0.2306], ["C", 0.1667, 0.1667, 0.2306], ["C", 0.3333, 0.5, 0.2306], ["C", 0.5, 0.8333, 0.2306], ["C", 0.5, 0.3333, 0.2306], ["C", 0.6667, 0.6667, 0.2306], ["C", 0.8333, 0.0, 0.2306], ["C", 0.6667, 0.1667, 0.2306], ["C", 0.8333, 0.5, 0.2306], ["C", 0.0, 0.8333, 0.2306], ["C", 0.0, 0.3333, 0.2306], ["H", 0.1667, 0.6667, 0.2537], ["H", 0.3333, 0.0, 0.2537], ["H", 0.1667, 0.1667, 0.2537], ["H", 0.3333, 0.5, 0.2537], ["H", 0.5, 0.8333, 0.2537], ["H", 0.5, 0.3333, 0.2537], ["H", 0.6667, 0.6667, 0.2537], ["H", 0.8333, 0.0, 0.2537], ["H", 0.6667, 0.1667, 0.2537], ["H", 0.8333, 0.5, 0.2537], ["H", 0.0, 0.8333, 0.2537], ["H", 0.0, 0.3333, 0.2537], ["O", 0.817, 0.1515, 0.6276], ["O", 0.4394, 0.466, 0.7412], ["O", 0.2405, 0.088, 0.6813], ["O", 0.1712, 0.3522, 0.6259], ["O", 0.4935, 0.7275, 0.8995], ["O", 0.2054, 0.532, 0.9117], ["Sc", 0.9881, 0.666, 0.6542], ["Sc", 0.0051, 0.1442, 0.9361], ["O", 0.4252, 0.364, 0.681], ["Sc", 0.4112, 0.5311, 0.7], ["O", 0.6341, 0.3208, 0.6789], ["O", 0.8361, 0.6722, 0.965], ["Sc", 0.8791, 0.8707, 0.8811], ["O", 0.4734, 0.0482, 0.6852], ["O", 0.3227, 0.6488, 0.9642], ["O", 0.6161, 0.3015, 0.736], ["O", 0.725, 0.0428, 0.7468], ["Sc", 0.6648, 0.8577, 0.9249], ["O", 0.5772, 0.7385, 0.7269], ["Sc", 0.7569, 0.7195, 0.7073], ["Zr", 0.6709, 0.1695, 0.6578], ["O", 0.2104, 0.5344, 0.7336], ["O", 0.4954, 0.4975, 0.6254], ["Sc", 0.6329, 0.4633, 0.7671], ["Zr", 0.9149, 0.0773, 0.7702], ["Sc", 0.1877, 0.8969, 0.8819], ["O", 0.8377, 0.0089, 0.9052], ["Zr", 0.0696, 0.0306, 0.7104], ["O", 0.6926, 0.8447, 0.6248], ["O", 0.7443, 0.7181, 0.9124], ["Sc", 0.0265, 0.3311, 0.7047], ["O", 0.1579, 0.3291, 0.9655], ["O", 0.365, 0.6946, 0.6827], ["O", 0.1688, 0.8088, 0.6771], ["O", 0.7899, 0.5907, 0.7366], ["O", 0.9078, 0.8823, 0.685], ["O", 0.3888, 0.8312, 0.7406], ["O", 0.1211, 0.7981, 0.7352], ["O", 0.0035, 0.9934, 0.964], ["Sc", 0.0075, 0.8258, 0.9398], ["Sc", 0.3091, 0.4552, 0.937], ["Sc", 0.2077, 0.7004, 0.7097], ["O", 0.1568, 0.83, 0.6244], ["O", 0.6621, 0.3594, 0.9632], ["O", 0.4903, 0.0003, 0.6277], ["Sc", 0.1133, 0.0257, 0.8187], ["O", 0.0577, 0.9577, 0.9057], ["Sc", 0.4086, 0.6458, 0.757], ["O", 0.8167, 0.5925, 0.6813], ["O", 0.4354, 0.3516, 0.7934], ["O", 0.5028, 0.426, 0.9107], ["O", 0.8741, 0.9571, 0.8066], ["O", 0.6672, 0.3249, 0.6265], ["Sc", 0.0522, 0.4469, 0.7701], ["Sc", 0.3777, 0.4819, 0.8142], ["O", 0.8551, 0.1558, 0.9624], ["Sc", 0.354, 0.1984, 0.9208], ["Sc", 0.2326, 0.2525, 0.6568], ["O", 0.0438, 0.5306, 0.6847], ["Sc", 0.528, 0.7654, 0.6528], ["O", 0.2829, 0.1187, 0.7383], ["O", 0.9952, 0.5002, 0.965], ["O", 0.7102, 0.7219, 0.8547], ["O", 0.016, 0.5216, 0.6265], ["O", 0.3785, 0.5302, 0.8563], ["O", 0.5183, 0.6685, 0.7959], ["Sc", 0.864, 0.0028, 0.654], ["O", 0.1241, 0.1639, 0.7895], ["Sc", 0.2947, 0.9476, 0.7588], ["O", 0.3591, 0.0464, 0.8999], ["Sc", 0.4528, 0.218, 0.7042], ["O", 0.6806, 0.3422, 0.7938], ["O", 0.9265, 0.905, 0.744], ["O", 0.324, 0.1555, 0.6271], ["Zr", 0.3049, 0.9771, 0.6536], ["O", 0.1367, 0.8846, 0.7928], ["O", 0.3376, 0.1654, 0.9633], ["Sc", 0.1823, 0.527, 0.651], ["O", 0.071, 0.2038, 0.7359], ["O", 0.9005, 0.2458, 0.7853], ["O", 0.9077, 0.3772, 0.7378], ["O", 0.2156, 0.4103, 0.6806], ["O", 0.204, 0.2594, 0.917], ["Sc", 0.151, 0.639, 0.9413], ["O", 0.8244, 0.6473, 0.6263], ["Sc", 0.8018, 0.4283, 0.7072], ["Sc", 0.6331, 0.4852, 0.6536], ["O", 0.2444, 0.464, 0.7846], ["O", 0.5979, 0.646, 0.6757], ["O", 0.8291, 0.2532, 0.6864], ["O", 0.0863, 0.7319, 0.9118], ["O", 0.0212, 0.8548, 0.8496], ["Sc", 0.578, 0.9214, 0.7165], ["O", 0.4935, 0.5056, 0.965], ["O", 0.0349, 0.6028, 0.7892], ["O", 0.4781, 0.0702, 0.7814], ["O", 0.7856, 0.6449, 0.7921], ["O", 0.6563, 0.8315, 0.9654], ["Sc", 0.7198, 0.7579, 0.8126], ["O", 0.0107, 0.019, 0.626], ["O", 0.3053, 0.1118, 0.8358], ["O", 0.3448, 0.6732, 0.6252], ["O", 0.1617, 0.8206, 0.9653], ["Sc", 0.5593, 0.5957, 0.8824], ["Sc", 0.4816, 0.2019, 0.8105], ["Sc", 0.077, 0.7252, 0.8232], ["O", 0.2151, 0.7422, 0.8542], ["Sc", 0.7096, 0.2175, 0.7644], ["O", 0.6632, 0.9576, 0.6745], ["Sc", 0.9548, 0.7349, 0.7624], ["Sc", 0.3017, 0.6417, 0.8773], ["O", 0.0292, 0.1525, 0.6809], ["Sc", 0.2674, 0.2858, 0.7598], ["Sc", 0.6592, 0.5175, 0.9421]]}, "definitions": "The barrier for holes is the channel's valence edge less the insulator's, and that for electrons is the insulator's conduction edge less the channel's. By our own rule, the glass's valence edge passes over one filled level for every 20 anions, which in oxides usually puts it 0.2 to 0.7 eV under the highest, and with nitrogen can put it further. Its conduction edge passes over up to as many empty levels that are spread over fewer than ten atoms.", "run_times": ["r²SCAN and HSE06 on the channel's crystal (8 atoms): 8 s on 16 vCPUs (Intel Xeon).", "melt, quench and vibrations of the glass with PET-MAD, 6 runs (102 atoms): 2,577 to 2,705 s each on 4 vCPUs (AMD EPYC).", "r²SCAN relaxation of the glass in the DFT code, 6 runs (102 atoms): 102 to 229 s each on 16 vCPUs (AMD EPYC, Intel Xeon).", "levels of the glass in the DFT code, once with HSE06 and twice with dielectric-dependent PBE0, 6 runs (102 atoms): 208 to 728 s each on 16 vCPUs (AMD EPYC, Intel Xeon).", "melt and quench of the insulator on the channel with PET-MAD, 10 runs (282 atoms): 1,263 to 1,778 s each on 16 vCPUs (AMD EPYC).", "r²SCAN relaxation of the stack in the DFT code, 10 runs (378 atoms): 177 to 737 s each on 16 vCPUs (AMD EPYC, Intel Xeon)."]}